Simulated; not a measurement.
{"formula": "YScMg2", "space_group": "Fm-3m", "property": "Bader charges", "method": {"name": "r²SCAN, with Bader's analysis of the density", "program": "our DFT code", "known_error": "In our tests on over 100 crystals, our DFT code's and VASP's mean charges of an element differed by 0.01 e in the median, and by about 0.3 e at most, in perchlorates, where our DFT code's match a calculation with all the electrons."}, "notes": ["A Bader charge is not an oxidation state: in a salt it's usually smaller, and in an alloy it also counts how the atoms share the space.", "Our own script averages the atoms' charges, and gives any maximum of the density on a bond between two like atoms of a non-metal or metalloid to those atoms.", "Electrons between the atoms, as in an electride, count as an atom's unless the density has a maximum there."], "caution": "The crystal's structure or ground state is in some doubt; see the notes after the results.", "values": {"mean_charges_e": {"Y": 0.97, "Sc": 0.91, "Mg": -0.94}, "mean_basin_volumes_Å3": {"Y": 23.1, "Sc": 19.2, "Mg": 29.7}}, "structure": {"cell": {"a": 7.411}, "sites": [["Y", "4a", 0, 0, 0], ["Sc", "4b", 0.5, 0.5, 0.5], ["Mg", "8c", 0.25, 0.25, 0.25]], "relaxed_in": "r²SCAN", "starting_structure": "a calculated one from the Materials Project"}, "ground_state": {"method": "r²SCAN", "program": "our DFT code", "energy_above_hull_meV_per_atom": 11, "magnetic_order": "ferromagnetic"}, "notes_on_the_results": {"notes": ["The remaining notes are on the crystal's structure and ground state.", "DFT often gives a metal weak moments that the real one lacks, so this one's may not be real."]}, "run_times": {"this_property": ["Our DFT code, r²SCAN single point with Bader charges, 2 runs (8 atoms, 1,372 k-points, spin-polarised): 54 s to 1.8 min each on 16 vCPUs (AMD EPYC)."]}}